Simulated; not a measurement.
{"material": "α-FeSi₂ on CdSe(0001)", "family": "semiconductors under one contact", "design": {"semiconductor": "CdSe", "face": "(0001)", "contact": "alpha-FeSi2"}, "name": "α-FeSi₂ on CdSe(0001)", "semiconductor": "CdSe", "semiconductor_face": "(0001)", "contact": "alpha-FeSi2", "contact_structure": "tetragonal", "contact_space_group": "P4/mmm", "spin": "none, so any magnetic order is left out", "terminating_element": null, "segregated_element": null, "method": "Periodic cells of alternating semiconductor and contact, each with two interfaces and its own orientation of the contact, which takes the strain. The learned potential PET-MAD chose each cell's endings and arrangement. Our DFT code then relaxed all but the semiconductor's middle in r²SCAN (PAW, 480 eV). A barrier joins r²SCAN's Fermi level to the bulk's HSE06 band edges through the electrostatic potential in that middle, with spin–orbit coupling in the valence edge. It is the named face's, and the interface energy is the mean of that face's and the opposite one's. The interface energy is against the bulk semiconductor and the strained contact, whose strain energy is the learned potential's, at the chemical potentials given, which are in the middle of any range that is left free, and against the pure element for any added atoms. That with no reservoir has each cell at the potentials that favour it least, of those that the two crystals allow. A relaxation has settled once its forces are under 0.12 eV/Å and the next step promises under 0.03 eV, or once they are under 0.35 eV/Å and two steps have gained under 0.03 eV.", "check_against_measurements": {"summary": "The calculated electron barriers were compared with 84 published values, for cleanly laid metals and a few silicides on 16 semiconductors, and their difference between two semiconductors under one contact was 0.42 eV off (root mean square), or 0.38 eV without two partly finished cases. Diamond, SiC, GaN and ZnO were then set aside, as their barriers had been 0.6 to 1.2 eV off in separate checks of changing the contact, and on the other eleven it was 0.30 eV off, against 0.58 eV for predicting none, with barriers that were 0.16 eV too low on average, and nearly 0.4 eV on ZnS, ZnTe and CdTe. The difference between two contacts on one III–V crystal was worse than predicting none, and so was that between two nitrides or other such compounds on Si or Ge. On Ge, counting a later comparison, six of the seven contacts that were calculated under 0.35 eV measure 0.49 to 0.60. The ordered alloys, InAs, GaSb, AlSb, AlP, BP, BAs, BeTe, CdSe, the polar faces of CdS, compound contacts on any of these but Si and Ge, hole barriers, interface energies and the effect of changing the face are unchecked.", "properties": {"electron barrier": {"bar": "missed, with an error in a change of 0.42 eV, against a bar of 0.40 and 1.50 for predicting no change, once two partly finished cases are counted", "least_change_taken_as_resolved": "0.45 eV"}}, "failed": {"a barrier's change between two contacts on one III–V crystal": "an error in a change of 0.22 eV, against a bar of 0.40 and 0.17 for predicting no change", "a barrier's change between two nitrides or other such compounds on Si or Ge": "an error in a change of 0.36 eV, against a bar of 0.40 and 0.26 for predicting no change"}}, "notes": ["on this polar face the barrier is rough, as the potential's slope in the semiconductor's middle is followed in a straight line to the face", "every interface is clean and at 0 K; the search lets the outer 3 to 4 Å of each crystal mix, which for a reactive metal can take up most or all of the contact, as that may be only 11 Å thick", "the search is short and can miss the lowest arrangement, and the barriers have no image lowering or band bending", "the k-mesh is shifted to leave out the zone's centre, so states at a band's very edge aren't sampled; a negative barrier means that the Fermi level lies in the band, and its size is rough", "VASP supplied the band edges' small steps from the k-mesh to the true extrema, and the spin–orbit shift", "the search could add or remove outer atoms, so the element that meets the contact needn't be the one that usually ends this face"], "caution": "Some of these results are doubtful; see the notes after them.", "electron_barrier_eV": -0.28, "hole_barrier_eV": 1.7, "hse06_band_gap_eV": 1.41, "interface_energy_J_per_m2": 1.59, "interface_energy_with_no_reservoir_J_per_m2": 2.27, "values_are": "means over the cells", "cells_without_a_result": 0, "barrier_standard_error_eV": 0.1, "barrier_standard_error_is": "from the 0.14 eV by which such a contact's cells usually scatter", "chemical_potentials_against_the_elements_eV": {"Cd": -0.76, "Se": -0.76, "Fe": -0.32, "Si": -0.16}, "cells": [{"contact_face": "(001)", "contact_strains_percent": [0.2, -0.8], "area_angstrom2": 114.5, "formula": "Cd49Fe47Se58Si77", "electron_barrier_eV": -0.21, "hole_barrier_eV": 1.62, "interface_energy_J_per_m2": 1.46, "rough_electron_barrier_at_the_opposite_face_eV": 0.29, "k_mesh": [4, 2, 1], "largest_force_eV_per_angstrom": 0.084, "relaxation_settled": true, "thickest_mixed_layer_angstrom": 0.0, "contact_atoms": 124, "contact_atoms_over_3.6_angstrom_from_the_semiconductors": 88, "structure_from_the_learned_potential": {"lattice_angstrom": [[0.0, 7.528, 0.0], [-15.211, -3.764, 0.0], [4.223, -1.615, 39.586]], "species": ["Si", "Si", "Si", "Si", "Si", "Si", "Si", "Si", "Si", "Si", "Si", "Si", "Si", "Si", "Si", "Si", "Fe", "Fe", "Fe", "Fe", "Fe", "Fe", "Fe", "Fe", "Fe", "Fe", "Fe", "Fe", "Fe", "Fe", "Fe", "Fe", "Si", "Si", "Si", "Si", "Si", "Si", "Si", "Si", "Si", "Si", "Si", "Si", "Si", "Se", "Se", "Se", "Se", "Se", "Se", "Se", "Se", "Cd", "Cd", "Cd", "Cd", "Cd", "Cd", "Cd", "Se", "Se", "Se", "Se", "Se", "Se", "Se", "Cd", "Cd", "Cd", "Cd", "Cd", "Cd", "Cd", "Se", "Se", "Se", "Se", "Se", "Se", "Se", "Cd", "Cd", "Cd", "Cd", "Cd", "Cd", "Cd", "Se", "Se", "Se", "Se", "Se", "Se", "Se", "Cd", "Cd", "Cd", "Cd", "Cd", "Cd", "Cd", "Se", "Se", "Se", "Se", "Se", "Se", "Se", "Cd", "Cd", "Cd", "Cd", "Cd", "Cd", "Cd", "Se", "Se", "Se", "Se", "Se", "Se", "Se", "Cd", "Cd", "Cd", "Cd", "Cd", "Cd", "Cd", "Se", "Se", "Se", "Se", "Se", "Se", "Se", "Cd", "Cd", "Cd", "Cd", "Cd", "Cd", "Cd", "Se", "Se", "Se", "Se", "Se", "Se", "Se", "Se", "Fe", "Fe", "Fe", "Fe", "Fe", "Fe", "Fe", "Fe", "Fe", "Fe", "Fe", "Fe", "Fe", "Fe", "Fe", "Si", "Si", "Si", "Si", "Si", "Si", "Si", "Si", "Si", "Si", "Si", "Si", "Si", "Si", "Si", "Si", "Si", "Si", "Si", "Si", "Si", "Si", "Si", "Si", "Si", "Si", "Si", "Si", "Si", "Si", "Si", "Si", "Fe", "Fe", "Fe", "Fe", "Fe", "Fe", "Fe", "Fe", "Fe", "Fe", "Fe", "Fe", "Fe", "Fe", "Fe", "Fe", "Si", "Si", "Si", "Si", "Si", "Si", "Si", "Si", "Si", "Si", "Si", "Si", "Si", "Si", "Si", "Si"], "cartesian_positions_angstrom": [[-4.123, 5.637, -17.525], [-4.124, 1.912, -17.526], [-0.321, 1.886, -17.527], [-0.322, 5.662, -17.528], [-11.719, -1.881, -17.496], [-11.72, 1.902, -17.497], [-7.937, -1.879, -17.491], [-7.938, 1.901, -17.492], [-2.206, 3.775, -17.497], [-6.032, 3.775, -17.482], [-9.828, 0.01, -17.469], [-13.64, 3.774, -17.481], [-9.832, 3.774, -17.465], [-6.032, 0.01, -17.452], [-13.619, 0.01, -17.457], [-2.228, 0.011, -17.46], [-4.134, 0.013, -16.264], [-0.31, 3.776, -16.217], [-2.231, 1.918, -16.205], [-2.229, 5.633, -16.203], [-13.614, -1.89, -16.197], [-6.039, 1.926, -16.195], [-6.038, 5.624, -16.192], [-13.615, 1.912, -16.196], [-0.319, 0.012, -16.195], [-11.689, 0.012, -16.183], [-7.966, 0.014, -16.176], [-4.127, 3.775, -16.139], [-7.959, 3.776, -16.102], [-11.706, 3.775, -16.101], [-9.831, 1.913, -16.087], [-9.83, -1.89, -16.088], [-0.326, 1.914, -14.823], [-0.327, 5.641, -14.82], [-4.121, 1.748, -14.809], [-4.121, 5.808, -14.806], [-2.216, 3.777, -14.797], [-5.986, 3.777, -14.771], [-13.685, 3.777, -14.768], [-11.827, -1.792, -14.754], [-7.826, 1.822, -14.751], [-11.827, 1.821, -14.753], [-7.827, -1.792, -14.75], [-9.832, 0.015, -14.717], [-9.827, 3.778, -14.672], [-0.401, 1.888, -12.508], [-4.02, 1.737, -12.496], [-0.404, 5.663, -12.5], [-4.026, 5.81, -12.489], [-11.854, -1.814, -12.408], [-7.807, 1.848, -12.405], [-11.85, 1.835, -12.406], [-7.807, -1.828, -12.405], [-5.819, 3.775, -12.072], [-9.865, 3.778, -12.006], [-2.296, 3.771, -11.992], [-9.802, 0.009, -11.974], [-13.817, 3.777, -11.921], [-13.834, 0.015, -11.818], [-5.872, 0.022, -11.597], [-10.727, 3.751, -9.414], [-6.471, 3.744, -9.407], [-8.802, -0.009, -9.372], [-15.066, -3.771, -9.367], [-2.184, 3.752, -9.324], [-13.081, -0.009, -9.244], [-4.481, -0.015, -9.216], [-15.235, -1.309, -8.398], [-10.891, -1.314, -8.401], [-12.949, 2.51, -8.4], [-6.628, -1.336, -8.384], [-8.627, 2.47, -8.409], [-2.132, 6.289, -8.485], [-4.36, 2.505, -8.399], [-15.211, -1.255, -5.757], [-10.865, -1.255, -5.757], [-13.038, 2.509, -5.757], [-6.519, -1.255, -5.757], [-8.692, 2.509, -5.757], [-2.173, 6.273, -5.757], [-4.346, 2.509, -5.757], [-13.038, 0.0, -4.877], [-8.692, 0.0, -4.877], [-10.865, 3.764, -4.877], [-4.346, 0.0, -4.877], [-6.519, 3.764, -4.877], [0.0, 0.0, -4.877], [-2.173, 3.764, -4.877], [-13.038, 0.0, -2.212], [-8.692, 0.0, -2.212], [-10.865, 3.764, -2.212], [-4.346, 0.0, -2.212], [-6.519, 3.764, -2.212], [0.0, 0.0, -2.212], [-2.173, 3.764, -2.212], [-15.211, -1.255, -1.332], [-10.865, -1.255, -1.332], [-13.038, 2.509, -1.332], [-6.519, -1.255, -1.332], [-8.692, 2.509, -1.332], [-2.173, 6.273, -1.332], [-4.346, 2.509, -1.332], [-15.211, -1.255, 1.332], [-10.865, -1.255, 1.332], [-13.038, 2.509, 1.332], [-6.519, -1.255, 1.332], [-8.692, 2.509, 1.332], [-2.173, 6.273, 1.332], [-4.346, 2.509, 1.332], [-13.038, 0.0, 2.212], [-8.692, 0.0, 2.212], [-10.865, 3.764, 2.212], [-4.346, 0.0, 2.212], [-6.519, 3.764, 2.212], [0.0, 0.0, 2.212], [-2.173, 3.764, 2.212], [-13.038, 0.0, 4.877], [-8.692, 0.0, 4.877], [-10.865, 3.764, 4.877], [-4.346, 0.0, 4.877], [-6.519, 3.764, 4.877], [0.0, 0.0, 4.877], [-2.173, 3.764, 4.877], [-15.211, -1.255, 5.757], [-10.865, -1.255, 5.757], [-13.038, 2.509, 5.757], [-6.519, -1.255, 5.757], [-8.692, 2.509, 5.757], [-2.173, 6.273, 5.757], [-4.346, 2.509, 5.757], [-15.188, -1.126, 8.481], [-10.78, -1.196, 8.438], [-13.077, 2.492, 8.429], [-6.441, -1.25, 8.429], [-8.789, 2.468, 8.432], [-2.114, 6.28, 8.44], [-4.441, 2.536, 8.435], [-10.937, 3.82, 9.161], [-15.181, -3.655, 9.185], [-4.277, 0.026, 9.23], [-2.264, 3.779, 9.297], [-6.66, 3.779, 9.23], [-8.585, -0.001, 9.382], [-12.937, 0.041, 9.485], [-11.445, 0.29, 11.81], [-7.475, 4.048, 11.839], [-3.664, 4.059, 11.854], [-11.318, 4.041, 11.846], [-3.713, 0.281, 11.872], [-15.131, 0.304, 11.878], [-15.12, -3.485, 11.881], [-7.504, 0.297, 11.888], [-5.607, 0.286, 13.32], [-11.347, -1.587, 13.321], [-9.417, 4.05, 13.316], [-1.808, 0.286, 13.344], [-3.709, 2.177, 13.344], [-15.122, -1.59, 13.345], [-11.352, 2.164, 13.332], [-1.81, 4.054, 13.362], [-7.493, -1.586, 13.341], [-3.707, 5.928, 13.351], [-13.22, 4.05, 13.354], [-13.225, 0.289, 13.357], [-7.495, 2.163, 13.346], [-15.122, 2.17, 13.361], [-5.627, 4.051, 13.362], [-9.422, -1.548, 14.51], [-9.422, 2.124, 14.514], [-1.81, 2.17, 14.582], [-1.811, 5.938, 14.592], [-13.22, -1.589, 14.585], [-5.607, 2.161, 14.583], [-5.608, 5.943, 14.585], [-13.22, 2.167, 14.595], [-11.247, 0.286, 14.615], [-7.56, 0.287, 14.63], [-3.712, 0.291, 14.684], [-3.72, 4.052, 14.686], [-15.119, -3.469, 14.69], [-15.123, 0.288, 14.691], [-11.295, 4.055, 14.677], [-7.533, 4.053, 14.685], [-11.304, 0.282, 16.967], [-11.299, 4.046, 16.993], [-13.212, 2.162, 16.965], [-15.119, 0.285, 17.007], [-13.209, -1.598, 16.959], [-15.118, -3.485, 17.007], [-1.808, 5.929, 16.973], [-3.709, 4.047, 17.006], [-5.608, 2.16, 16.96], [-1.81, 2.163, 16.965], [-3.709, 0.28, 17.007], [-5.609, 5.932, 16.964], [-7.516, 4.048, 16.998], [-9.408, 2.161, 16.932], [-7.508, 0.28, 16.979], [-9.407, -1.596, 16.933], [-13.211, 0.283, 18.365], [-13.21, 4.047, 18.364], [-15.117, 2.165, 18.381], [-1.811, 4.047, 18.378], [-15.117, -1.599, 18.362], [-1.811, 0.283, 18.379], [-3.712, 5.929, 18.384], [-5.61, 4.046, 18.372], [-7.508, 2.162, 18.357], [-3.712, 2.165, 18.375], [-5.609, 0.284, 18.377], [-7.509, -1.597, 18.366], [-9.405, 4.048, 18.371], [-11.306, 2.162, 18.35], [-9.405, 0.282, 18.363], [-11.303, -1.596, 18.352], [-11.304, 0.287, 19.728], [-11.305, 4.049, 19.729], [-13.204, 2.167, 19.76], [-15.114, 0.278, 19.737], [-13.208, -1.595, 19.736], [-15.114, -3.469, 19.737], [-1.814, 5.931, 19.774], [-3.717, 4.045, 19.755], [-5.614, 2.168, 19.757], [-1.81, 2.168, 19.751], [-3.717, 0.291, 19.755], [-5.614, 5.932, 19.758], [-7.505, 4.045, 19.746], [-9.404, 2.166, 19.742], [-7.506, 0.291, 19.745], [-9.403, -1.595, 19.761]]}, "structure_relaxed_in_r2scan": {"lattice_angstrom": [[0.0, 7.528, 0.0], [-15.211, -3.764, 0.0], [4.218, -1.606, 39.622]], "species": ["Si", "Si", "Si", "Si", "Si", "Si", "Si", "Si", "Si", "Si", "Si", "Si", "Si", "Si", "Si", "Si", "Fe", "Fe", "Fe", "Fe", "Fe", "Fe", "Fe", "Fe", "Fe", "Fe", "Fe", "Fe", "Fe", "Fe", "Fe", "Fe", "Si", "Si", "Si", "Si", "Si", "Si", "Si", "Si", "Si", "Si", "Si", "Si", "Si", "Se", "Se", "Se", "Se", "Se", "Se", "Se", "Se", "Cd", "Cd", "Cd", "Cd", "Cd", "Cd", "Cd", "Se", "Se", "Se", "Se", "Se", "Se", "Se", "Cd", "Cd", "Cd", "Cd", "Cd", "Cd", "Cd", "Se", "Se", "Se", "Se", "Se", "Se", "Se", "Cd", "Cd", "Cd", "Cd", "Cd", "Cd", "Cd", "Se", "Se", "Se", "Se", "Se", "Se", "Se", "Cd", "Cd", "Cd", "Cd", "Cd", "Cd", "Cd", "Se", "Se", "Se", "Se", "Se", "Se", "Se", "Cd", "Cd", "Cd", "Cd", "Cd", "Cd", "Cd", "Se", "Se", "Se", "Se", "Se", "Se", "Se", "Cd", "Cd", "Cd", "Cd", "Cd", "Cd", "Cd", "Se", "Se", "Se", "Se", "Se", "Se", "Se", "Cd", "Cd", "Cd", "Cd", "Cd", "Cd", "Cd", "Se", "Se", "Se", "Se", "Se", "Se", "Se", "Se", "Fe", "Fe", "Fe", "Fe", "Fe", "Fe", "Fe", "Fe", "Fe", "Fe", "Fe", "Fe", "Fe", "Fe", "Fe", "Si", "Si", "Si", "Si", "Si", "Si", "Si", "Si", "Si", "Si", "Si", "Si", "Si", "Si", "Si", "Si", "Si", "Si", "Si", "Si", "Si", "Si", "Si", "Si", "Si", "Si", "Si", "Si", "Si", "Si", "Si", "Si", "Fe", "Fe", "Fe", "Fe", "Fe", "Fe", "Fe", "Fe", "Fe", "Fe", "Fe", "Fe", "Fe", "Fe", "Fe", "Fe", "Si", "Si", "Si", "Si", "Si", "Si", "Si", "Si", "Si", "Si", "Si", "Si", "Si", "Si", "Si", "Si"], "cartesian_positions_angstrom": [[-4.118, 5.638, -17.521], [-4.118, 1.913, -17.522], [-0.323, 1.894, -17.523], [-0.324, 5.657, -17.525], [-11.725, -1.883, -17.492], [-11.726, 1.905, -17.493], [-7.938, -1.882, -17.487], [-7.936, 1.904, -17.486], [-2.2, 3.776, -17.505], [-6.035, 3.775, -17.484], [-9.827, 0.011, -17.475], [-13.646, 3.775, -17.495], [-9.833, 3.775, -17.466], [-6.031, 0.012, -17.461], [-13.619, 0.011, -17.458], [-2.239, 0.012, -17.459], [-4.141, 0.012, -16.259], [-0.327, 3.776, -16.202], [-2.228, 1.923, -16.205], [-2.228, 5.629, -16.204], [-13.628, -1.897, -16.193], [-6.022, 1.923, -16.192], [-6.023, 5.628, -16.192], [-13.63, 1.919, -16.195], [-0.316, 0.011, -16.194], [-11.691, 0.011, -16.181], [-7.957, 0.01, -16.18], [-4.121, 3.775, -16.122], [-7.95, 3.774, -16.096], [-11.716, 3.774, -16.087], [-9.829, 1.907, -16.08], [-9.83, -1.885, -16.079], [-0.328, 1.91, -14.827], [-0.329, 5.641, -14.826], [-4.114, 1.734, -14.82], [-4.112, 5.817, -14.819], [-2.212, 3.775, -14.81], [-5.99, 3.776, -14.778], [-13.679, 3.774, -14.794], [-11.833, -1.791, -14.769], [-7.822, 1.822, -14.77], [-11.835, 1.813, -14.77], [-7.823, -1.802, -14.768], [-9.825, 0.011, -14.749], [-9.834, 3.774, -14.642], [-0.428, 1.861, -12.511], [-4.004, 1.716, -12.504], [-0.426, 5.688, -12.506], [-4.009, 5.835, -12.501], [-11.866, -1.788, -12.418], [-7.801, 1.854, -12.414], [-11.862, 1.812, -12.417], [-7.801, -1.828, -12.416], [-5.793, 3.778, -12.074], [-9.862, 3.782, -12.014], [-2.297, 3.776, -11.992], [-9.79, 0.016, -11.984], [-13.785, 3.778, -11.954], [-13.865, 0.014, -11.827], [-5.894, 0.024, -11.585], [-10.726, 3.75, -9.39], [-6.462, 3.749, -9.388], [-8.798, -0.01, -9.356], [-15.067, -3.771, -9.364], [-2.178, 3.756, -9.305], [-13.088, -0.004, -9.24], [-4.479, -0.013, -9.219], [-15.233, -1.312, -8.409], [-10.902, -1.314, -8.416], [-12.943, 2.516, -8.411], [-6.628, -1.331, -8.391], [-8.618, 2.472, -8.421], [-2.131, 6.298, -8.504], [-4.354, 2.506, -8.407], [-15.211, -1.255, -5.757], [-10.865, -1.255, -5.757], [-13.038, 2.509, -5.757], [-6.519, -1.255, -5.757], [-8.692, 2.509, -5.757], [-2.173, 6.273, -5.757], [-4.346, 2.509, -5.757], [-13.038, 0.0, -4.877], [-8.692, 0.0, -4.877], [-10.865, 3.764, -4.877], [-4.346, 0.0, -4.877], [-6.519, 3.764, -4.877], [0.0, 0.0, -4.877], [-2.173, 3.764, -4.877], [-13.038, 0.0, -2.212], [-8.692, 0.0, -2.212], [-10.865, 3.764, -2.212], [-4.346, 0.0, -2.212], [-6.519, 3.764, -2.212], [0.0, 0.0, -2.212], [-2.173, 3.764, -2.212], [-15.211, -1.255, -1.332], [-10.865, -1.255, -1.332], [-13.038, 2.509, -1.332], [-6.519, -1.255, -1.332], [-8.692, 2.509, -1.332], [-2.173, 6.273, -1.332], [-4.346, 2.509, -1.332], [-15.211, -1.255, 1.332], [-10.865, -1.255, 1.332], [-13.038, 2.509, 1.332], [-6.519, -1.255, 1.332], [-8.692, 2.509, 1.332], [-2.173, 6.273, 1.332], [-4.346, 2.509, 1.332], [-13.038, 0.0, 2.212], [-8.692, 0.0, 2.212], [-10.865, 3.764, 2.212], [-4.346, 0.0, 2.212], [-6.519, 3.764, 2.212], [0.0, 0.0, 2.212], [-2.173, 3.764, 2.212], [-13.038, 0.0, 4.877], [-8.692, 0.0, 4.877], [-10.865, 3.764, 4.877], [-4.346, 0.0, 4.877], [-6.519, 3.764, 4.877], [0.0, 0.0, 4.877], [-2.173, 3.764, 4.877], [-15.211, -1.255, 5.757], [-10.865, -1.255, 5.757], [-13.038, 2.509, 5.757], [-6.519, -1.255, 5.757], [-8.692, 2.509, 5.757], [-2.173, 6.273, 5.757], [-4.346, 2.509, 5.757], [-15.17, -1.143, 8.45], [-10.796, -1.195, 8.42], [-13.06, 2.484, 8.417], [-6.453, -1.255, 8.412], [-8.76, 2.473, 8.415], [-2.12, 6.274, 8.427], [-4.392, 2.541, 8.424], [-10.909, 3.812, 9.158], [-15.178, -3.677, 9.163], [-4.297, 0.022, 9.215], [-2.206, 3.782, 9.344], [-6.607, 3.764, 9.238], [-8.603, -0.008, 9.373], [-12.952, 0.041, 9.517], [-11.426, 0.289, 11.82], [-7.467, 4.045, 11.826], [-3.67, 4.061, 11.851], [-11.308, 4.039, 11.84], [-3.726, 0.279, 11.864], [-15.147, 0.31, 11.856], [-15.12, -3.485, 11.88], [-7.543, 0.29, 11.897], [-5.616, 0.288, 13.318], [-11.36, -1.6, 13.319], [-9.414, 4.05, 13.307], [-1.81, 0.288, 13.334], [-3.702, 2.174, 13.334], [-15.13, -1.581, 13.338], [-11.362, 2.175, 13.329], [-1.813, 4.057, 13.365], [-7.487, -1.596, 13.339], [-3.701, 5.931, 13.344], [-13.232, 4.052, 13.331], [-13.225, 0.292, 13.353], [-7.489, 2.171, 13.345], [-15.129, 2.163, 13.353], [-5.608, 4.054, 13.337], [-9.423, -1.537, 14.488], [-9.424, 2.11, 14.491], [-1.812, 2.166, 14.573], [-1.811, 5.942, 14.583], [-13.232, -1.594, 14.572], [-5.602, 2.167, 14.569], [-5.603, 5.939, 14.572], [-13.231, 2.174, 14.581], [-11.264, 0.285, 14.616], [-7.559, 0.285, 14.63], [-3.716, 0.289, 14.679], [-3.719, 4.05, 14.685], [-15.12, -3.471, 14.681], [-15.126, 0.287, 14.689], [-11.276, 4.051, 14.674], [-7.542, 4.05, 14.68], [-11.312, 0.285, 16.966], [-11.3, 4.051, 16.99], [-13.218, 2.167, 16.958], [-15.123, 0.29, 17.007], [-13.215, -1.593, 16.952], [-15.122, -3.479, 17.004], [-1.813, 5.935, 16.967], [-3.714, 4.051, 17.008], [-5.611, 2.164, 16.955], [-1.817, 2.168, 16.961], [-3.715, 0.286, 17.006], [-5.614, 5.937, 16.958], [-7.521, 4.051, 16.995], [-9.412, 2.165, 16.919], [-7.507, 0.285, 16.976], [-9.411, -1.593, 16.918], [-13.218, 0.287, 18.381], [-13.213, 4.05, 18.374], [-15.121, 2.17, 18.39], [-1.814, 4.051, 18.39], [-15.12, -1.596, 18.377], [-1.815, 0.287, 18.391], [-3.714, 5.932, 18.398], [-5.617, 4.051, 18.379], [-7.512, 2.166, 18.367], [-3.716, 2.169, 18.387], [-5.611, 0.286, 18.392], [-7.514, -1.593, 18.372], [-9.411, 4.049, 18.385], [-11.313, 2.166, 18.361], [-9.41, 0.287, 18.373], [-11.308, -1.593, 18.358], [-11.31, 0.286, 19.761], [-11.31, 4.051, 19.763], [-13.213, 2.168, 19.794], [-15.118, 0.281, 19.773], [-13.207, -1.595, 19.768], [-15.116, -3.47, 19.772], [-1.815, 5.932, 19.804], [-3.722, 4.045, 19.789], [-5.618, 2.169, 19.791], [-1.816, 2.169, 19.783], [-3.718, 0.292, 19.791], [-5.618, 5.932, 19.787], [-7.511, 4.047, 19.78], [-9.41, 2.166, 19.77], [-7.511, 0.289, 19.779], [-9.408, -1.594, 19.792]]}}, {"contact_face": "(001)", "contact_strains_percent": [-0.8, -4.6], "area_angstrom2": 81.8, "formula": "Cd35Fe37Se41Si58", "electron_barrier_eV": -0.36, "hole_barrier_eV": 1.77, "interface_energy_J_per_m2": 1.71, "rough_electron_barrier_at_the_opposite_face_eV": 0.41, "k_mesh": [4, 4, 1], "largest_force_eV_per_angstrom": 0.094, "relaxation_settled": true, "thickest_mixed_layer_angstrom": 0.0, "contact_atoms": 95, "contact_atoms_over_3.6_angstrom_from_the_semiconductors": 66, "structure_from_the_learned_potential": {"lattice_angstrom": [[0.0, 7.528, 0.0], [-10.865, -3.764, 0.0], [-2.533, -0.034, 39.716]], "species": ["Si", "Si", "Si", "Si", "Si", "Si", "Si", "Si", "Si", "Si", "Si", "Si", "Fe", "Fe", "Fe", "Fe", "Fe", "Fe", "Fe", "Fe", "Fe", "Fe", "Fe", "Fe", "Si", "Si", "Si", "Si", "Si", "Si", "Si", "Si", "Si", "Si", "Fe", "Se", "Se", "Se", "Se", "Se", "Cd", "Cd", "Cd", "Cd", "Cd", "Se", "Se", "Se", "Se", "Se", "Cd", "Cd", "Cd", "Cd", "Cd", "Se", "Se", "Se", "Se", "Se", "Cd", "Cd", "Cd", "Cd", "Cd", "Se", "Se", "Se", "Se", "Se", "Cd", "Cd", "Cd", "Cd", "Cd", "Se", "Se", "Se", "Se", "Se", "Cd", "Cd", "Cd", "Cd", "Cd", "Se", "Se", "Se", "Se", "Se", "Cd", "Cd", "Cd", "Cd", "Cd", "Se", "Se", "Se", "Se", "Se", "Cd", "Cd", "Cd", "Cd", "Cd", "Se", "Se", "Se", "Se", "Se", "Se", "Fe", "Fe", "Fe", "Fe", "Fe", "Fe", "Fe", "Fe", "Fe", "Fe", "Fe", "Fe", "Si", "Si", "Si", "Si", "Si", "Si", "Si", "Si", "Si", "Si", "Si", "Si", "Si", "Si", "Si", "Si", "Si", "Si", "Si", "Si", "Si", "Si", "Si", "Si", "Fe", "Fe", "Fe", "Fe", "Fe", "Fe", "Fe", "Fe", "Fe", "Fe", "Fe", "Fe", "Si", "Si", "Si", "Si", "Si", "Si", "Si", "Si", "Si", "Si", "Si", "Si"], "cartesian_positions_angstrom": [[-4.283, 5.925, -17.518], [-4.297, 2.202, -17.51], [-6.122, 0.314, -17.476], [-7.934, -1.573, -17.462], [-6.119, 4.058, -17.468], [-2.465, 4.068, -17.47], [-0.645, 2.201, -17.456], [-0.646, 5.954, -17.448], [-7.93, 2.208, -17.445], [-2.458, 0.307, -17.442], [-9.723, 0.321, -17.415], [-9.714, 4.079, -17.413], [-4.317, 0.298, -16.255], [-6.101, -1.581, -16.182], [-2.487, 5.911, -16.147], [-2.479, 2.228, -16.147], [-0.648, 0.317, -16.104], [-7.894, 0.324, -16.085], [-6.112, 2.186, -16.095], [-4.302, 4.06, -16.093], [-9.71, -1.556, -16.012], [-0.659, 4.079, -16.01], [-7.916, 4.078, -15.988], [-9.712, 2.204, -15.989], [-4.248, 1.99, -14.782], [-4.288, -1.41, -14.748], [-7.791, -1.487, -14.689], [-0.77, 2.118, -14.659], [-0.805, 6.056, -14.647], [-6.013, 4.082, -14.638], [-2.564, 4.071, -14.622], [-9.74, 0.332, -14.585], [-9.74, 4.103, -14.576], [-7.818, 2.117, -14.578], [-5.944, 0.232, -14.306], [-4.605, 1.568, -12.582], [-7.216, -0.999, -12.547], [-1.053, 6.033, -12.342], [-0.822, 2.128, -12.335], [-7.942, 2.373, -12.257], [-3.94, -0.952, -12.034], [-5.907, 4.136, -11.942], [-2.8, 3.88, -11.945], [-9.71, 0.237, -11.922], [-9.953, 3.98, -11.776], [-4.34, -0.118, -9.421], [-8.797, 0.024, -9.363], [-2.262, 3.764, -9.321], [-6.444, 3.788, -9.32], [-10.782, -3.721, -9.216], [-10.912, -1.209, -8.386], [-6.551, -1.246, -8.425], [-8.632, 2.499, -8.402], [-2.16, 6.272, -8.408], [-4.356, 2.402, -8.414], [-10.865, -1.255, -5.757], [-6.519, -1.255, -5.757], [-8.692, 2.509, -5.757], [-2.173, 6.273, -5.757], [-4.346, 2.509, -5.757], [-8.692, 0.0, -4.877], [-4.346, 0.0, -4.877], [-6.519, 3.764, -4.877], [0.0, 0.0, -4.877], [-2.173, 3.764, -4.877], [-8.692, 0.0, -2.212], [-4.346, 0.0, -2.212], [-6.519, 3.764, -2.212], [0.0, 0.0, -2.212], [-2.173, 3.764, -2.212], [-10.865, -1.255, -1.332], [-6.519, -1.255, -1.332], [-8.692, 2.509, -1.332], [-2.173, 6.273, -1.332], [-4.346, 2.509, -1.332], [-10.865, -1.255, 1.332], [-6.519, -1.255, 1.332], [-8.692, 2.509, 1.332], [-2.173, 6.273, 1.332], [-4.346, 2.509, 1.332], [-8.692, 0.0, 2.212], [-4.346, 0.0, 2.212], [-6.519, 3.764, 2.212], [0.0, 0.0, 2.212], [-2.173, 3.764, 2.212], [-8.692, 0.0, 4.877], [-4.346, 0.0, 4.877], [-6.519, 3.764, 4.877], [0.0, 0.0, 4.877], [-2.173, 3.764, 4.877], [-10.865, -1.255, 5.757], [-6.519, -1.255, 5.757], [-8.692, 2.509, 5.757], [-2.173, 6.273, 5.757], [-4.346, 2.509, 5.757], [-10.811, -1.264, 8.435], [-6.559, -1.267, 8.436], [-8.696, 2.6, 8.477], [-2.245, 6.286, 8.435], [-4.277, 2.534, 8.438], [-8.683, 0.078, 9.23], [-4.423, 0.031, 9.255], [-2.086, 3.786, 9.267], [-0.089, 0.014, 9.338], [-6.445, 3.777, 9.359], [-1.344, 0.292, 11.882], [-5.064, 4.058, 11.882], [-8.63, 4.068, 11.895], [-1.414, 4.045, 11.896], [-4.996, 0.28, 11.9], [-8.637, 0.276, 11.908], [-8.638, 2.177, 13.365], [-1.391, 5.938, 13.367], [-5.018, 2.174, 13.367], [-1.391, 2.166, 13.373], [-5.018, -1.599, 13.375], [-8.638, -1.599, 13.385], [-6.827, 0.286, 13.409], [-10.447, 0.286, 13.409], [-3.2, 0.288, 13.408], [-3.208, 4.052, 13.41], [-10.445, -3.474, 13.435], [-6.828, 4.054, 13.441], [-10.447, 2.169, 14.666], [-6.827, 2.168, 14.666], [-3.205, 2.171, 14.662], [-3.202, 5.935, 14.662], [-10.45, -1.59, 14.674], [-6.825, -1.589, 14.675], [-1.397, 4.055, 14.77], [-5.008, 0.291, 14.77], [-8.637, 0.294, 14.775], [-1.396, 0.288, 14.779], [-8.638, 4.051, 14.783], [-5.008, 4.051, 14.779], [-1.39, 0.279, 17.107], [-10.448, 2.16, 17.061], [-3.195, 5.926, 17.061], [-1.391, 4.044, 17.101], [-10.448, -1.601, 17.064], [-6.82, -1.6, 17.062], [-5.004, 4.043, 17.102], [-3.196, 2.16, 17.061], [-8.638, 4.042, 17.103], [-6.821, 2.157, 17.058], [-5.004, 0.279, 17.101], [-8.635, 0.28, 17.103], [-1.389, 5.926, 18.507], [-10.448, 0.282, 18.502], [-3.195, 4.045, 18.506], [-1.39, 2.163, 18.504], [-10.449, -3.484, 18.506], [-6.822, 4.043, 18.485], [-5.007, 2.162, 18.495], [-3.198, 0.28, 18.509], [-8.638, 2.162, 18.494], [-6.82, 0.28, 18.497], [-5.006, -1.602, 18.494], [-8.638, -1.602, 18.496], [-1.387, 0.284, 19.93], [-10.449, 2.168, 19.915], [-3.193, 5.927, 19.914], [-1.388, 4.049, 19.93], [-10.451, -1.599, 19.908], [-6.821, -1.606, 19.879], [-5.008, 4.046, 19.9], [-3.192, 2.169, 19.91], [-8.636, 4.044, 19.902], [-6.823, 2.17, 19.882], [-5.003, 0.283, 19.92], [-8.64, 0.286, 19.903]]}, "structure_relaxed_in_r2scan": {"lattice_angstrom": [[0.0, 7.528, 0.0], [-10.865, -3.764, 0.0], [-2.528, -0.019, 39.746]], "species": ["Si", "Si", "Si", "Si", "Si", "Si", "Si", "Si", "Si", "Si", "Si", "Si", "Fe", "Fe", "Fe", "Fe", "Fe", "Fe", "Fe", "Fe", "Fe", "Fe", "Fe", "Fe", "Si", "Si", "Si", "Si", "Si", "Si", "Si", "Si", "Si", "Si", "Fe", "Se", "Se", "Se", "Se", "Se", "Cd", "Cd", "Cd", "Cd", "Cd", "Se", "Se", "Se", "Se", "Se", "Cd", "Cd", "Cd", "Cd", "Cd", "Se", "Se", "Se", "Se", "Se", "Cd", "Cd", "Cd", "Cd", "Cd", "Se", "Se", "Se", "Se", "Se", "Cd", "Cd", "Cd", "Cd", "Cd", "Se", "Se", "Se", "Se", "Se", "Cd", "Cd", "Cd", "Cd", "Cd", "Se", "Se", "Se", "Se", "Se", "Cd", "Cd", "Cd", "Cd", "Cd", "Se", "Se", "Se", "Se", "Se", "Cd", "Cd", "Cd", "Cd", "Cd", "Se", "Se", "Se", "Se", "Se", "Se", "Fe", "Fe", "Fe", "Fe", "Fe", "Fe", "Fe", "Fe", "Fe", "Fe", "Fe", "Fe", "Si", "Si", "Si", "Si", "Si", "Si", "Si", "Si", "Si", "Si", "Si", "Si", "Si", "Si", "Si", "Si", "Si", "Si", "Si", "Si", "Si", "Si", "Si", "Si", "Fe", "Fe", "Fe", "Fe", "Fe", "Fe", "Fe", "Fe", "Fe", "Fe", "Fe", "Fe", "Si", "Si", "Si", "Si", "Si", "Si", "Si", "Si", "Si", "Si", "Si", "Si"], "cartesian_positions_angstrom": [[-4.285, 5.927, -17.517], [-4.308, 2.208, -17.512], [-6.122, 0.316, -17.506], [-7.941, -1.581, -17.473], [-6.126, 4.057, -17.463], [-2.471, 4.067, -17.461], [-0.651, 2.2, -17.461], [-0.659, 5.945, -17.446], [-7.937, 2.207, -17.451], [-2.477, 0.298, -17.453], [-9.724, 0.315, -17.422], [-9.725, 4.073, -17.421], [-4.334, 0.297, -16.26], [-6.106, -1.572, -16.201], [-2.501, 5.912, -16.127], [-2.491, 2.206, -16.166], [-0.662, 0.308, -16.122], [-7.892, 0.318, -16.107], [-6.116, 2.173, -16.103], [-4.31, 4.058, -16.083], [-9.715, -1.561, -16.013], [-0.663, 4.073, -16.016], [-7.916, 4.075, -15.992], [-9.718, 2.193, -15.998], [-4.26, 1.974, -14.78], [-4.315, -1.378, -14.752], [-7.793, -1.487, -14.702], [-0.784, 2.109, -14.674], [-0.792, 6.047, -14.658], [-6.032, 4.084, -14.663], [-2.546, 4.042, -14.667], [-9.737, 0.317, -14.596], [-9.753, 4.087, -14.615], [-7.808, 2.088, -14.593], [-5.978, 0.217, -14.293], [-4.557, 1.562, -12.569], [-7.272, -1.037, -12.533], [-0.982, 6.031, -12.353], [-0.858, 2.114, -12.343], [-7.89, 2.34, -12.265], [-4.009, -0.996, -11.986], [-5.844, 4.134, -11.94], [-2.823, 3.936, -11.96], [-9.763, 0.268, -11.924], [-9.867, 4.035, -11.854], [-4.329, -0.082, -9.367], [-8.79, 0.027, -9.34], [-2.235, 3.774, -9.3], [-6.448, 3.794, -9.293], [-10.76, -3.714, -9.248], [-10.906, -1.221, -8.402], [-6.55, -1.228, -8.443], [-8.63, 2.505, -8.416], [-2.13, 6.287, -8.434], [-4.344, 2.436, -8.427], [-10.865, -1.255, -5.757], [-6.519, -1.255, -5.757], [-8.692, 2.509, -5.757], [-2.173, 6.273, -5.757], [-4.346, 2.509, -5.757], [-8.692, 0.0, -4.877], [-4.346, 0.0, -4.877], [-6.519, 3.764, -4.877], [0.0, 0.0, -4.877], [-2.173, 3.764, -4.877], [-8.692, 0.0, -2.212], [-4.346, 0.0, -2.212], [-6.519, 3.764, -2.212], [0.0, 0.0, -2.212], [-2.173, 3.764, -2.212], [-10.865, -1.255, -1.332], [-6.519, -1.255, -1.332], [-8.692, 2.509, -1.332], [-2.173, 6.273, -1.332], [-4.346, 2.509, -1.332], [-10.865, -1.255, 1.332], [-6.519, -1.255, 1.332], [-8.692, 2.509, 1.332], [-2.173, 6.273, 1.332], [-4.346, 2.509, 1.332], [-8.692, 0.0, 2.212], [-4.346, 0.0, 2.212], [-6.519, 3.764, 2.212], [0.0, 0.0, 2.212], [-2.173, 3.764, 2.212], [-8.692, 0.0, 4.877], [-4.346, 0.0, 4.877], [-6.519, 3.764, 4.877], [0.0, 0.0, 4.877], [-2.173, 3.764, 4.877], [-10.865, -1.255, 5.757], [-6.519, -1.255, 5.757], [-8.692, 2.509, 5.757], [-2.173, 6.273, 5.757], [-4.346, 2.509, 5.757], [-10.831, -1.267, 8.421], [-6.546, -1.27, 8.422], [-8.693, 2.585, 8.44], [-2.208, 6.288, 8.422], [-4.32, 2.536, 8.424], [-8.687, 0.057, 9.205], [-4.386, 0.02, 9.237], [-2.13, 3.775, 9.25], [-0.042, 0.016, 9.37], [-6.487, 3.787, 9.406], [-1.338, 0.29, 11.876], [-5.067, 4.055, 11.876], [-8.626, 4.069, 11.887], [-1.418, 4.041, 11.891], [-4.99, 0.276, 11.895], [-8.636, 0.275, 11.907], [-8.634, 2.178, 13.372], [-1.388, 5.936, 13.365], [-5.017, 2.173, 13.366], [-1.387, 2.164, 13.373], [-5.018, -1.601, 13.374], [-8.634, -1.602, 13.386], [-6.823, 0.288, 13.405], [-10.447, 0.287, 13.406], [-3.197, 0.289, 13.407], [-3.207, 4.052, 13.409], [-10.441, -3.472, 13.434], [-6.827, 4.055, 13.441], [-10.446, 2.166, 14.66], [-6.824, 2.164, 14.663], [-3.203, 2.169, 14.655], [-3.201, 5.934, 14.655], [-10.446, -1.588, 14.668], [-6.823, -1.587, 14.67], [-1.398, 4.05, 14.765], [-5.006, 0.285, 14.766], [-8.635, 0.29, 14.768], [-1.391, 0.283, 14.773], [-8.636, 4.048, 14.782], [-5.01, 4.048, 14.775], [-1.394, 0.285, 17.1], [-10.449, 2.166, 17.054], [-3.198, 5.932, 17.055], [-1.393, 4.051, 17.098], [-10.449, -1.594, 17.057], [-6.821, -1.594, 17.056], [-5.004, 4.048, 17.099], [-3.2, 2.167, 17.056], [-8.639, 4.048, 17.1], [-6.82, 2.163, 17.054], [-5.007, 0.286, 17.099], [-8.635, 0.286, 17.098], [-1.39, 5.932, 18.509], [-10.449, 0.287, 18.506], [-3.195, 4.05, 18.514], [-1.391, 2.168, 18.506], [-10.451, -3.48, 18.507], [-6.822, 4.048, 18.491], [-5.008, 2.168, 18.509], [-3.199, 0.285, 18.514], [-8.639, 2.17, 18.505], [-6.822, 0.284, 18.508], [-5.006, -1.599, 18.507], [-8.638, -1.6, 18.508], [-1.392, 0.286, 19.946], [-10.452, 2.17, 19.93], [-3.194, 5.93, 19.936], [-1.387, 4.051, 19.946], [-10.454, -1.6, 19.922], [-6.82, -1.606, 19.904], [-5.009, 4.05, 19.929], [-3.192, 2.17, 19.931], [-8.638, 4.045, 19.926], [-6.824, 2.176, 19.906], [-5.007, 0.284, 19.94], [-8.639, 0.288, 19.913]]}}], "notes_on_the_results": {"notes": ["in cells 1 and 2 the two interfaces together are rich in the semiconductor's anions, as the search could choose among a face's endings and add atoms; a real contact with fewer to draw on could have another barrier", "at electron barriers under 0.16 eV the Fermi level is inside r²SCAN's own conduction band, whose electrons may hold the barrier up", "the search could add or remove atoms at the chemical potentials given, as if from a reservoir, and the interface energy includes what that gained; had the two crystals been their only source, with pure elements left over, the same cells would give 2.27 J/m², or less if those elements reacted in turn", "the calculated gap is 0.2 to 0.4 eV narrower than the measured one"]}, "run_times": ["structure search with the learned potential PET-MAD, 4 runs (169 to 231 atoms): 1,048 to 1,523 s each on 16 vCPUs (AMD EPYC).", "r²SCAN relaxation in our DFT code (231 atoms): 388 s on 60 vCPUs (Intel Xeon).", "r²SCAN single point in our DFT code (231 atoms): 1,275 s on 60 vCPUs (Intel Xeon).", "r²SCAN relaxation in our DFT code (171 atoms): 279 s on 16 vCPUs (AMD EPYC).", "r²SCAN single point in our DFT code (171 atoms): 213 s on 60 vCPUs (Intel Xeon)."]}